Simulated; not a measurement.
{"formula": "BaRhSn2", "space_group": "Cmcm", "property": "Mössbauer parameters", "of": {"nucleus": "119Sn"}, "method": {"name": "r²SCAN", "program": "dft", "known_error": "In our tests its isomer shifts missed 27 measured ones by 0.12 mm/s on average, and its splittings were typically a quarter off, and too large for tin(II)."}, "notes": ["The parameters are for atoms at rest. Velocities are for the γ ray of 23.87 keV. The splitting has the sign of eQVzz, for the excited level's tabulated quadrupole moment Q of −132 mb (Stone, IAEA, INDC(NDS)-0833, 2021).", "The isomer shift is against CaSnO₃ or SnO₂, from the density at the nucleus by a straight line that is fitted to the measured shifts of 27 sites. How well it ranks similar crystals hasn't been tested.", "Spin–orbit coupling is left out, which can move the gradients at and beside Sn. In our tests it moved some heavy elements' by next to nothing, and Bi's in Bi₂Se₃ by over half."], "values": {"sites": {"Sn": {"isomer_shift_mm_per_s": 1.95, "quadrupole_splitting_mm_per_s": -0.74, "Vzz_1e21_V_per_m2": 8.69, "asymmetry": 0.43, "Vzz_axis": "at 50° to its shortest bond (to Rh)"}}}, "structure": {"cell": {"a": 4.402, "b": 12.691, "c": 7.693}, "sites": [["Ba", "4c", 0, 0.0513, 0.25], ["Rh", "4c", 0, 0.7818, 0.25], ["Sn", "8f", 0, 0.3313, 0.0528]], "relaxed_in": "r²SCAN", "starting_structure": "a calculated one from the Alexandria database"}, "ground_state": {"method": "r²SCAN", "program": "dft", "energy_above_hull_meV_per_atom": 0, "magnetic_order": "none"}, "notes_on_the_results": {"notes": ["By Löwdin's projections, Sn's valence shell holds 1.38 s and 2.66 p electrons, of which the p orbital along the axis of Vzz holds 0.86 electrons, and the two across it 0.90 each on average. These counts move charge from anions to cations, so they compare only between sites with like neighbours, and to about 0.03 electron. In our tests an imbalance of under 0.2 electron followed the gradient poorly. In a few test crystals an s electron was worth about +3.6 mm/s of shift, and a p electron −0.4."]}, "run_times": {"this_property": ["r²SCAN single point with electric field gradients, 2 runs (8 atoms): 14 s (900 k-points) and 24 s (1,920 k-points) on 16 vCPUs (AMD EPYC).", "r²SCAN single point (8 atoms, 432 k-points): 43 s on 4 vCPUs (AMD EPYC).", "Together these used 13 vCPU-minutes."]}}